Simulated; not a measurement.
{"formula": "Pb2ZnCoO6", "space_group": "R3", "property": "plasma frequency and Fermi velocity", "method": {"name": "r²SCAN+U (U = 2.3 eV on Co)", "program": "The DFT code and BoltzTraP2 26.3.1", "known_error": "In our tests on 28 metals, its plasma frequencies missed the measured ones by 13% in the median and were mostly too high, most of all in the magnets Fe and FeSn, at 1.7 and 2.6 times the measured."}, "notes": ["BoltzTraP2 interpolated the bands from 9794 irreducible k-points. The sums over the Fermi surface are at 300 K, without spin–orbit coupling. The plasma frequency is Drude's, unscreened. All electrons are taken to have one mean free path λ, which isn't calculated. Correlations that make electrons heavier are left out.", "These figures depend on the U, and this method can leave a real Mott insulator metallic.", "These are the figures of the magnetic order that is given, and can change much with that order.", "The remaining notes are on the crystal's structure and ground state.", "r²SCAN+U can choose the wrong magnetic order, or give one to a crystal that really has none."], "caution": "Some of these results are doubtful; see the notes after them.", "values": {"plasma_frequency_eV": 0.49, "rms_fermi_velocity_1e5_m_per_s": 1.98, "resistivity_times_mean_free_path_1e-16_ohm_m2": 646, "lowest_plasma_frequency_eV": 0.46, "highest_plasma_frequency_eV": 0.5, "resistivity_times_mean_free_path_along_best_axis_1e-16_ohm_m2": 605, "resistivity_times_mean_free_path_along_worst_axis_1e-16_ohm_m2": 748}, "structure": {"cell": {"a": 5.437, "c": 14.295}, "sites": [["Pb", "3a", 0, 0, 0], ["Pb", "3a", 0, 0, 0.4977], ["Zn", "3a", 0, 0, 0.2184], ["Co", "3a", 0, 0, 0.7138], ["O", "9b", -0.0247, 0.6228, 0.4424], ["O", "9b", 0.0447, 0.3603, 0.2763]], "relaxed_in": "r²SCAN+U (U = 2.3 eV on Co)", "starting_structure": "a calculated one from the Alexandria database"}, "ground_state": {"method": "r²SCAN+U", "program": "dft", "energy_above_hull_meV_per_atom": 58, "magnetic_order": "antiferromagnetic", "kind_of_order_is_decided_in_this_method": false}, "notes_on_the_results": {"notes": ["The plasma frequency is 0.50 eV in the ab plane and 0.46 along c, with a root mean square of 0.49. On their own k-mesh, these sums have 0.028 states per eV and atom at the Fermi level.", "The resistivity times λ is 605 × 10⁻¹⁶ Ω m² in the ab plane and 748 along c, with a harmonic mean of 646.", "In this method it has few carriers, whose number rests on a slight overlap of the bands, so these figures are only rough.", "The remaining notes are on the crystal's structure and ground state.", "The magnetic order is undecided, since the lowest states are too close to rank with confidence.", "The crystal comes out as a metal with its U, which suits insulators: a U favours moments, and an order of charges or orbitals that would open a gap can be missed.", "Spin–orbit coupling takes the ground state's density of states at the Fermi level from 0.03 to 0.10 per eV per atom."]}, "run_times": {"this_property": ["r²SCAN+U single point with band energies, 33 runs (20 atoms, 350 k-points, spin-polarised): from 75 s (bands at 545 k-points) to 5.7 min (bands at 552 k-points) on 16 vCPUs, summing to 1.8 h.", "BoltzTraP2, band interpolation and Boltzmann transport, 3 runs (20 atoms, 10 bands): from 6 s (146 irreducible k-points) to 10 s (1,156 irreducible k-points) on 4 vCPUs (AMD EPYC), summing to 23 s.", "BoltzTraP2, band interpolation and Boltzmann transport, 2 runs (20 atoms, 10 bands): 22 s (3,314 irreducible k-points) and 3.6 min (9,794 irreducible k-points) on 32 vCPUs (AMD EPYC).", "Together these used 30 vCPU-hours."]}}